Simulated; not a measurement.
{"material": "amorphous SiO₂/largely crystalline HfO₂ with an oxide layer of Pa", "family": "dipole layers between amorphous silica and largely crystalline hafnia", "design": {"dopant": "Pa", "codopant": null, "share": 50}, "added_cations_1e14_per_cm2": {"Pa": 7.26}, "method": "Learned potentials made this structure. NEP89 quenched the two films, and PET-MAD relaxed them, and then, with every mass set to 25 u, melted the middle of the stack at 5000 K, held it at 3200 K for 4.5 ps, cooled it to 1400 K in 9 ps and then to 100 K, and relaxed it. r²SCAN at 500 eV (PAW, Γ point, dipole correction) then relaxed it for up to 12 steps, towards 0.12 eV/Å. Atoms tagged 0 stayed where the potentials put them, and those tagged 2 moved as one body. The undoped stacks' and crystalline oxides' values were calculated beforehand in the DFT code, with the same PAW files. A threshold shift is the vacuum step of a blank, which is the same stack with a layer of HfO₂, less this stack's.", "check_against_measurements": "This method missed its check: for six elements, differences between mean shifts were 0.32 V off, where 0.25 was allowed and predicting no change gives 0.44. That supports a large change's direction, and not its size. The other quantities are unchecked. No measured shift was compared for Pa.", "limits": "There is no silicon channel, gate metal or fixed charge, and the layer was put at the interface by hand. The potentials have no explicit long-range electrostatics. PET-MAD's energies favour large dipoles more than r²SCAN's do, so it probably exaggerates differences between layers. The slab's free faces can set its gap. The melt's height is fixed by an assumed volume for each oxide, which the added thickness mostly repeats.", "note": "This is one small glass. Its step scatters from glass to glass by 0.6 to 1.2 V, depending on the layer, so only the mean of many is a prediction. A state's shares are as the DFT code divides it among the atoms, and another division would give other shares.", "zero_of_the_shifts": "The blank only adds HfO₂ to HfO₂, which should shift nothing, yet its vacuum step lies 0.26 ± 0.05 V from that of the stack with no layer, for an unknown cause. So the zero of these shifts is unsure by about that much, and those from the blank were mostly more negative than the measured ones.", "threshold_shift_of_all_cells_V": {"mean": -0.263, "standard_error": 0.056, "cells": 127, "mean_from_the_stack_with_no_layer": 0.001}, "r2SCAN": {"vacuum_step_hafnia_less_silica_eV": -0.548, "slab_gap_eV": 1.734, "highest_filled_state_shares": {"Si": 0.0, "O": 0.95, "Hf": 0.05, "Pa": 0.0}, "lowest_empty_state_shares": {"Si": 0.0, "O": 0.12, "Hf": 0.0, "Pa": 0.88}, "threshold_shift_V": -0.96, "largest_force_left_eV_per_angstrom": 0.116, "dopants": {"Pa": {"effective_coordination_number": 5.83, "oxygen_bond_angstrom": 2.21, "share_of_its_oxygens_on_Si": 0.49, "share_of_its_oxygens_on_Hf": 0.43}}, "Si_O_Si_bridges": 38, "oxygens_on_one_Si": 20, "O_O_bonds": 0}, "structure_from_the_learned_potentials": {"cell_angstrom": [10.5, 10.5, 30.0], "elements": "Si O O O O O O Si O Si O O Si O Si Si O O O O O O O Si O Si Si Si O Si O O Si O Si O O O Si Si O O O O O O Si Si O O O O O O Si Si O O O O O Si Si O O O O Si O Si O Si O Hf Hf O Hf Hf Hf O O Hf Hf O O Hf Hf O Hf O O O O O O O Hf O Hf Hf O O O Hf O O O O O O Hf O O Hf O O O Hf O O O Hf O O O Hf O Hf O O O O O O O Hf Hf O Hf Hf O O O O Pa O O O Pa O O O O O O Pa O O O O Pa O O Pa O Pa O O O Pa O Pa", "tags": "0001010101010001011001101010100111000001011010011110001100101100101111101222212122212212112121222111122122112211111112222221122111212121122121111111111111111111111111111111", "positions_angstrom": [[4.192, 7.309, 6.336], [10.113, 2.678, 7.012], [5.676, 0.878, 5.214], [3.916, 6.291, 12.166], [7.445, 2.252, 6.719], [2.275, 10.074, 11.16], [2.158, 2.069, 6.49], [2.024, 0.766, 10.123], [2.629, 6.923, 6.108], [2.868, 1.356, 17.89], [1.363, 6.406, 8.436], [2.166, 7.603, 10.588], [7.486, 5.762, 8.67], [6.693, 7.176, 8.557], [5.198, 10.013, 6.033], [9.788, 1.564, 10.072], [8.448, 8.192, 6.469], [7.55, 5.102, 10.117], [5.086, 7.063, 14.385], [10.499, 6.681, 6.068], [5.989, 3.708, 5.346], [2.497, 4.581, 10.804], [10.373, 8.465, 9.69], [3.377, 1.341, 7.286], [8.339, 8.645, 11.515], [1.363, 6.176, 6.808], [9.065, 9.309, 10.244], [5.959, 2.256, 6.096], [10.396, 3.001, 10.615], [1.162, 3.162, 7.172], [6.44, 9.789, 7.054], [0.439, 9.92, 14.607], [0.813, 7.125, 9.808], [0.54, 0.743, 9.454], [8.837, 1.728, 7.316], [5.156, 6.067, 5.976], [8.263, 9.516, 8.872], [6.666, 4.734, 7.716], [5.213, 7.354, 9.174], [0.06, 6.651, 12.492], [4.788, 8.552, 5.43], [3.897, 6.721, 16.675], [4.602, 5.937, 9.697], [4.737, 2.256, 7.196], [2.995, 8.442, 13.116], [1.644, 3.34, 8.727], [6.424, 5.077, 6.122], [2.039, 8.639, 11.844], [0.506, 8.299, 12.416], [6.502, 4.519, 14.467], [3.866, 4.424, 14.039], [8.926, 6.031, 7.986], [8.643, 1.626, 8.924], [3.774, 10.405, 6.702], [5.079, 3.791, 14.884], [6.784, 4.75, 11.518], [4.245, 7.67, 7.933], [7.83, 5.786, 5.621], [5.248, 8.426, 10.376], [1.404, 4.589, 6.485], [9.684, 1.611, 13.819], [4.097, 8.308, 16.991], [8.938, 6.659, 6.476], [8.978, 0.225, 6.704], [8.832, 5.47, 16.159], [2.813, 1.052, 8.783], [10.494, 6.192, 10.909], [1.531, 3.364, 10.339], [1.429, 8.586, 18.452], [4.011, 5.177, 11.01], [5.252, 4.158, 11.341], [8.029, 9.513, 7.262], [9.414, 4.255, 18.373], [9.513, 1.444, 24.36], [4.265, 9.277, 23.259], [0.766, 7.838, 24.783], [6.014, 1.442, 24.36], [0.646, 1.521, 15.297], [9.513, 6.693, 24.359], [6.62, 9.422, 18.699], [2.515, 8.16, 22.966], [7.763, 9.28, 23.262], [2.514, 6.69, 24.356], [4.177, 4.181, 21.203], [0.761, 5.397, 24.725], [0.764, 4.026, 23.257], [6.119, 8.673, 20.381], [7.759, 5.4, 24.732], [9.002, 2.306, 17.556], [5.334, 9.159, 16.242], [7.765, 2.592, 24.786], [9.636, 0.57, 16.686], [6.014, 2.912, 22.97], [0.628, 9.477, 20.954], [7.765, 7.841, 24.786], [4.263, 7.838, 24.785], [7.762, 4.029, 23.26], [9.953, 6.997, 17.838], [0.371, 5.229, 16.903], [2.693, 9.226, 19.986], [2.882, 2.93, 18.188], [2.514, 2.91, 22.965], [4.262, 2.589, 24.784], [10.482, 7.662, 19.69], [7.759, 0.15, 24.734], [9.502, 0.19, 22.775], [2.435, 1.429, 14.42], [8.026, 2.88, 15.875], [0.766, 2.588, 24.784], [2.51, 0.186, 22.774], [9.468, 4.093, 20.408], [6.621, 6.832, 20.006], [1.598, 0.775, 17.003], [3.488, 4.763, 17.583], [9.211, 6.132, 20.07], [4.32, 9.068, 21.141], [9.271, 6.799, 13.439], [0.764, 9.276, 23.258], [9.513, 8.164, 22.971], [6.009, 0.189, 22.774], [0.761, 0.147, 24.727], [4.264, 4.027, 23.257], [2.511, 5.436, 22.773], [2.823, 0.533, 19.29], [7.325, 1.228, 17.726], [6.014, 6.69, 24.359], [6.008, 5.439, 22.773], [5.891, 4.991, 20.443], [2.884, 8.982, 16.052], [4.142, 5.595, 19.3], [4.264, 0.147, 24.73], [4.134, 1.003, 16.898], [6.015, 8.163, 22.971], [5.071, 10.063, 13.227], [9.502, 5.44, 22.774], [2.483, 5.287, 20.541], [9.43, 0.08, 20.571], [9.514, 2.914, 22.971], [2.514, 1.44, 24.357], [8.02, 5.986, 18.224], [4.264, 5.396, 24.729], [7.798, 9.5, 21.148], [9.416, 1.947, 19.739], [1.58, 5.286, 18.558], [7.457, 6.455, 14.918], [4.902, 3.994, 16.447], [7.529, 0.215, 14.767], [9.248, 0.333, 11.046], [4.099, 0.272, 14.91], [1.807, 7.169, 20.544], [0.843, 4.14, 21.083], [7.629, 4.016, 21.155], [4.068, 8.562, 18.592], [2.156, 4.841, 15.99], [7.662, 3.576, 12.22], [7.695, 2.356, 13.987], [9.41, 9.337, 19.02], [2.224, 2.08, 11.037], [7.186, 8.382, 13.836], [8.976, 8.565, 15.636], [7.421, 9.872, 16.891], [6.706, 6.176, 12.31], [0.116, 3.147, 16.362], [9.045, 9.377, 13.574], [6.752, 4.565, 18.7], [0.568, 8.921, 16.569], [5.394, 2.231, 14.442], [7.045, 7.183, 16.916], [0.938, 7.022, 15.734], [5.377, 8.002, 12.485], [1.24, 5.836, 13.218], [2.922, 6.288, 14.457]]}, "structure_after_r2SCAN": {"cell_angstrom": [10.5, 10.5, 30.0], "elements": "Si O O O O O O Si O Si O O Si O Si Si O O O O O O O Si O Si Si Si O Si O O Si O Si O O O Si Si O O O O O O Si Si O O O O O O Si Si O O O O O Si Si O O O O Si O Si O Si O Hf Hf O Hf Hf Hf O O Hf Hf O O Hf Hf O Hf O O O O O O O Hf O Hf Hf O O O Hf O O O O O O Hf O O Hf O O O Hf O O O Hf O O O Hf O Hf O O O O O O O Hf Hf O Hf Hf O O O O Pa O O O Pa O O O O O O Pa O O O O Pa O O Pa O Pa O O O Pa O Pa", "tags": "0001010101010001011001101010100111000001011010011110001100101100101111101222212122212212112121222111122122112211111112222221122111212121122121111111111111111111111111111111", "positions_angstrom": [[4.192, 7.309, 6.336], [10.113, 2.678, 7.012], [5.676, 0.878, 5.214], [4.0, 6.234, 12.139], [7.445, 2.252, 6.719], [2.251, 10.034, 11.155], [2.158, 2.069, 6.49], [2.023, 0.732, 10.115], [2.629, 6.923, 6.108], [2.987, 1.15, 17.823], [1.363, 6.406, 8.436], [2.205, 7.57, 10.555], [7.486, 5.762, 8.67], [6.693, 7.176, 8.557], [5.198, 10.013, 6.033], [9.791, 1.549, 10.068], [8.448, 8.192, 6.469], [7.582, 5.064, 10.101], [5.208, 6.943, 14.323], [10.499, 6.681, 6.068], [5.989, 3.708, 5.346], [2.546, 4.535, 10.788], [10.395, 8.453, 9.671], [3.377, 1.341, 7.286], [8.415, 8.6, 11.519], [1.363, 6.176, 6.808], [9.085, 9.289, 10.225], [5.959, 2.256, 6.096], [10.412, 2.979, 10.619], [1.162, 3.162, 7.172], [6.44, 9.789, 7.054], [0.608, 9.742, 14.575], [0.833, 7.118, 9.793], [0.539, 0.72, 9.446], [8.837, 1.728, 7.316], [5.156, 6.067, 5.976], [8.263, 9.516, 8.872], [6.666, 4.734, 7.716], [5.213, 7.354, 9.174], [0.154, 6.544, 12.45], [4.788, 8.552, 5.43], [4.025, 6.508, 16.577], [4.632, 5.912, 9.665], [4.737, 2.256, 7.196], [3.104, 8.372, 13.063], [1.644, 3.34, 8.727], [6.424, 5.077, 6.122], [2.106, 8.58, 11.826], [0.575, 8.201, 12.414], [6.65, 4.313, 14.45], [4.022, 4.358, 13.977], [8.926, 6.031, 7.986], [8.643, 1.626, 8.924], [3.774, 10.405, 6.702], [5.186, 3.631, 14.808], [6.831, 4.619, 11.48], [4.245, 7.67, 7.933], [7.83, 5.786, 5.621], [5.249, 8.388, 10.406], [1.404, 4.589, 6.485], [9.729, 1.299, 13.718], [4.224, 8.104, 16.907], [8.938, 6.659, 6.476], [8.978, 0.225, 6.704], [8.897, 5.265, 16.042], [2.813, 1.052, 8.783], [10.542, 6.141, 10.862], [1.547, 3.341, 10.334], [1.566, 8.365, 18.347], [4.058, 5.128, 10.967], [5.287, 4.082, 11.262], [8.029, 9.513, 7.262], [9.537, 4.03, 18.26], [9.643, 1.059, 24.198], [4.395, 8.892, 23.097], [0.896, 7.453, 24.621], [6.144, 1.057, 24.198], [0.75, 1.323, 15.185], [9.643, 6.308, 24.197], [6.668, 9.21, 18.633], [2.645, 7.776, 22.804], [7.892, 8.895, 23.1], [2.644, 6.305, 24.194], [4.31, 3.832, 21.033], [0.89, 5.013, 24.564], [0.894, 3.642, 23.095], [6.242, 8.364, 20.288], [7.889, 5.015, 24.57], [9.148, 2.069, 17.5], [5.45, 8.993, 16.198], [7.895, 2.207, 24.624], [9.782, 0.364, 16.584], [6.144, 2.528, 22.809], [0.716, 9.17, 20.79], [7.895, 7.457, 24.625], [4.393, 7.454, 24.623], [7.892, 3.645, 23.098], [10.089, 6.784, 17.699], [0.473, 5.024, 16.781], [2.799, 8.981, 19.91], [2.976, 2.72, 18.141], [2.644, 2.525, 22.803], [4.392, 2.204, 24.623], [10.628, 7.392, 19.564], [7.889, -0.234, 24.573], [9.632, -0.194, 22.613], [2.552, 1.307, 14.351], [8.104, 2.629, 15.838], [0.896, 2.204, 24.622], [2.639, -0.199, 22.612], [9.603, 3.861, 20.304], [6.746, 6.533, 19.856], [1.746, 0.569, 16.882], [3.576, 4.548, 17.488], [9.332, 5.891, 19.946], [4.435, 8.721, 21.011], [9.36, 6.575, 13.388], [0.894, 8.892, 23.096], [9.642, 7.78, 22.809], [6.139, -0.195, 22.613], [0.89, -0.237, 24.566], [4.394, 3.643, 23.096], [2.64, 5.051, 22.611], [2.934, 0.286, 19.192], [7.507, 0.942, 17.708], [6.144, 6.305, 24.197], [6.138, 5.054, 22.611], [6.014, 4.665, 20.303], [3.007, 8.767, 15.974], [4.25, 5.347, 19.199], [4.394, -0.238, 24.568], [4.273, 0.838, 16.835], [6.145, 7.778, 22.809], [5.207, 9.931, 13.249], [9.631, 5.055, 22.612], [2.603, 4.971, 20.437], [9.54, -0.203, 20.419], [9.643, 2.53, 22.809], [2.644, 1.056, 24.196], [8.119, 5.756, 18.127], [4.393, 5.012, 24.567], [7.973, 9.129, 20.982], [9.57, 1.687, 19.615], [1.671, 5.047, 18.419], [7.611, 6.337, 14.797], [4.973, 3.746, 16.372], [7.643, 0.071, 14.648], [9.257, 0.305, 11.038], [4.186, 0.123, 14.876], [1.909, 6.865, 20.413], [0.987, 3.803, 20.931], [7.753, 3.692, 20.988], [4.168, 8.314, 18.504], [2.269, 4.643, 15.866], [7.678, 3.384, 12.137], [7.753, 2.238, 13.965], [9.527, 9.121, 18.785], [2.224, 2.044, 11.032], [7.324, 8.216, 13.782], [9.12, 8.429, 15.509], [7.561, 9.605, 16.882], [6.798, 6.004, 12.346], [0.204, 2.953, 16.221], [9.157, 9.396, 13.535], [6.873, 4.313, 18.53], [0.691, 8.739, 16.517], [5.478, 2.068, 14.355], [7.238, 7.077, 16.832], [1.099, 6.841, 15.627], [5.487, 7.888, 12.485], [1.364, 5.733, 13.123], [3.003, 6.164, 14.44]]}, "run_times": ["melt and quench of 2 cells with the learned potential PET-MAD, 64 runs (172 atoms): 2,159 to 5,336 s each on 4 vCPUs (AMD EPYC, Intel Xeon).", "r²SCAN relaxation, 128 runs (172 atoms): 265 to 5,356 s each on 16 vCPUs (AMD EPYC, Intel Xeon).", "HSE06 single point, 4 runs (172 atoms): 489 to 1,378 s each on 16 vCPUs (AMD EPYC, Intel Xeon)."]}